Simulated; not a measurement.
{"material": "amorphous Mg₁O₀.₈₆N₀.₁ on GaN", "family": "amorphous insulators on GaN and silicon carbide", "design": {"channel": "GaN", "host": "Mg", "guest": "Mg", "share": 0.2, "nitrogen": 0.1}, "what": "one cell of amorphous Mg₁O₀.₈₆N₀.₁", "formula": "Mg68N6O59", "method": "Quenched from the melt with the learned potential PET-MAD, which also gave the vibrations, and relaxed with its cell in r²SCAN (our DFT code). The gap with vibrations is from one snapshot, so its difference from the gap at rest is noisy. A gap is at Γ. It passes over one filled level for every 20 anions, and up to as many empty ones that are spread over fewer than ten atoms. The optical permittivity is from r²SCAN in VASP.", "check_against_measurements": {"summary": "Barriers for holes were compared with 18 photoemission values from three groups, mostly of simple oxides on GaN. A change of insulator within one group's values was 0.63 eV off, against 1.03 eV for predicting no change, but among the metal oxides alone it was hardly better than predicting no change. Barriers for electrons failed the same check (1.6 eV off, no better than no change), and oxynitrides, the interface's own dipole and the other properties are unchecked.", "properties": {"barrier for holes": {"bar": "missed, with an error in a change of 0.63 eV, where 0.5 was allowed and predicting no change gives 1.03", "least_change_taken_as_resolved": "0.65 eV"}}, "failed": {"barrier for electrons": "an error in a change of 1.63 eV, against a bar of 0.50 and 1.60 for predicting no change"}}, "known_limit": "Against 12 measured cases on GaN and SiC, ten of this method's conduction edges were within about 0.8 eV, as often high as low. MgO's was about 3 eV too low, and that of an oxide of Al and Ti 1.5 eV too high. So a change in the barrier for electrons between insulators was no better than predicting none.", "caveats": ["By our own rule, a cell is partly crystallised if its cations' strongest Bragg peak is over half a perfect crystal's. Glassy ones have 0.15 to 0.4 of it, and some lie between.", "The hybrid's gaps of these glasses can miss those of real films by about 2 eV either way. Silica's is 9.9 eV against a measured 8.9 (Afanas'ev and Stesmans, 2000), and MgO's barriers on GaN are 2.3 eV for holes and 0.1 for electrons, against a measured 1.2 and 2.8 (Supardan and colleagues, 2019)."], "quench_ps": 13.8, "partly_crystallised": false, "density_g_cm3": 2.754, "optical_permittivity_zz": 3.075, "gap_ev": {"r2scan": 2.218, "hse06": 3.002, "dielectric_dependent_pbe0": 4.322, "dielectric_dependent_pbe0_with_vibrations": 4.297}, "cations": {"Mg": {"anions_around": 4.426, "median_bond_angstrom": 2.034}}, "largest_force_left_ev_angstrom": 0.014, "structure_from_learned_potential": {"lattice_angstrom": [[11.747, 0.0, 0.0], [0.0, 11.747, 0.0], [0.0, 0.0, 11.747]], "sites_fractional": [["Mg", 0.465, 0.6, 0.1942], ["O", 0.0342, 0.5096, 0.1373], ["Mg", 0.6639, 0.0152, 0.9855], ["Mg", 0.9548, 0.982, 0.5557], ["O", 0.1741, 0.8414, 0.1137], ["Mg", 0.2404, 0.4173, 0.747], ["Mg", 0.0158, 0.3424, 0.1246], ["O", 0.9801, 0.5133, 0.84], ["O", 0.0656, 0.8689, 0.6042], ["O", 0.7519, 0.0208, 0.7924], ["O", 0.5367, 0.3652, 0.5269], ["Mg", 0.0307, 0.8233, 0.9109], ["Mg", 0.6942, 0.4483, 0.0709], ["Mg", 0.5046, 0.2783, 0.9225], ["N", 0.0701, 0.7165, 0.3385], ["O", 0.1996, 0.5703, 0.6849], ["Mg", 0.203, 0.0519, 0.4916], ["Mg", 0.6824, 0.46, 0.8431], ["Mg", 0.9999, 0.3426, 0.8657], ["O", 0.9597, 0.7247, 0.0264], ["Mg", 0.2679, 0.9316, 0.2267], ["Mg", 0.3704, 0.0496, 0.7718], ["Mg", 0.808, 0.148, 0.6993], ["O", 0.4438, 0.1804, 0.6981], ["O", 0.0104, 0.9874, 0.4019], ["Mg", 0.8116, 0.7445, 0.9625], ["Mg", 0.2597, 0.702, 0.3292], ["Mg", 0.6209, 0.0305, 0.3058], ["Mg", 0.9676, 0.1452, 0.3902], ["Mg", 0.7973, 0.2525, 0.9586], ["Mg", 0.8182, 0.0385, 0.1689], ["Mg", 0.9332, 0.7835, 0.6556], ["Mg", 0.6132, 0.3492, 0.3605], ["N", 0.3997, 0.7593, 0.2357], ["Mg", 0.9326, 0.5454, 0.0037], ["O", 0.1608, 0.3265, 0.0402], ["O", 0.6665, 0.1795, 0.6213], ["O", 0.4492, 0.0088, 0.2803], ["O", 0.3181, 0.5106, 0.1682], ["N", 0.1397, 0.2746, 0.7711], ["Mg", 0.5862, 0.0896, 0.7567], ["O", 0.5097, 0.85, 0.4954], ["O", 0.3276, 0.7736, 0.6806], ["O", 0.2963, 0.3733, 0.5921], ["O", 0.6524, 0.7648, 0.6672], ["O", 0.6457, 0.9716, 0.1482], ["O", 0.5409, 0.1093, 0.9215], ["O", 0.1476, 0.4519, 0.365], ["Mg", 0.8553, 0.9209, 0.3594], ["Mg", 0.3298, 0.6351, 0.5977], ["O", 0.2272, 0.0438, 0.6707], ["O", 0.6586, 0.3358, 0.9453], ["Mg", 0.7149, 0.5755, 0.3058], ["Mg", 0.4086, 0.1642, 0.3296], ["Mg", 0.5082, 0.1946, 0.5432], ["O", 0.2778, 0.0992, 0.9019], ["Mg", 0.4851, 0.5212, 0.4641], ["Mg", 0.7451, 0.1712, 0.4659], ["Mg", 0.0403, 0.5377, 0.693], ["O", 0.4024, 0.2533, 0.0596], ["O", 0.0428, 0.9974, 0.9042], ["Mg", 0.2007, 0.8793, 0.6983], ["O", 0.5288, 0.5048, 0.0631], ["Mg", 0.0383, 0.2606, 0.6197], ["N", 0.7399, 0.4845, 0.684], ["O", 0.6665, 0.8379, 0.949], ["Mg", 0.4452, 0.4025, 0.6706], ["Mg", 0.9325, 0.6849, 0.4487], ["O", 0.8752, 0.7828, 0.8082], ["O", 0.8771, 0.5439, 0.3747], ["O", 0.2976, 0.2814, 0.2868], ["Mg", 0.842, 0.597, 0.7806], ["Mg", 0.4375, 0.3889, 0.1489], ["O", 0.8052, 0.1005, 0.0224], ["Mg", 0.1871, 0.4995, 0.0687], ["Mg", 0.4033, 0.9535, 0.4332], ["N", 0.7522, 0.5817, 0.9488], ["O", 0.8927, 0.2149, 0.8207], ["O", 0.1174, 0.1926, 0.4853], ["O", 0.3215, 0.5851, 0.4397], ["O", 0.1858, 0.8288, 0.8576], ["O", 0.877, 0.8831, 0.1975], ["Mg", 0.6818, 0.8144, 0.5097], ["Mg", 0.1424, 0.2917, 0.3571], ["O", 0.2491, 0.6049, 0.9582], ["Mg", 0.2846, 0.2107, 0.6262], ["O", 0.988, 0.2742, 0.2789], ["Mg", 0.6823, 0.3502, 0.601], ["Mg", 0.7177, 0.8581, 0.7849], ["N", 0.3892, 0.3923, 0.8412], ["Mg", 0.1995, 0.968, 0.9976], ["Mg", 0.6341, 0.6063, 0.6205], ["Mg", 0.0231, 0.7875, 0.1712], ["Mg", 0.2656, 0.2745, 0.9125], ["Mg", 0.4045, 0.5347, 0.9423], ["O", 0.4995, 0.9401, 0.7634], ["O", 0.4868, 0.4523, 0.3062], ["Mg", 0.8941, 0.0584, 0.8919], ["Mg", 0.3986, 0.0846, 0.0231], ["O", 0.9005, 0.138, 0.5631], ["Mg", 0.539, 0.7589, 0.354], ["Mg", 0.2519, 0.6845, 0.8141], ["Mg", 0.3088, 0.452, 0.3228], ["Mg", 0.0403, 0.553, 0.2942], ["O", 0.0219, 0.4193, 0.5789], ["O", 0.4564, 0.6966, 0.9425], ["Mg", 0.487, 0.8948, 0.1621], ["Mg", 0.8564, 0.3782, 0.3183], ["Mg", 0.721, 0.825, 0.1926], ["O", 0.4751, 0.5676, 0.6295], ["Mg", 0.2532, 0.2275, 0.1374], ["O", 0.8534, 0.842, 0.5139], ["O", 0.774, 0.338, 0.4589], ["O", 0.3641, 0.1153, 0.4843], ["O", 0.2521, 0.0674, 0.1331], ["O", 0.6388, 0.6811, 0.1902], ["Mg", 0.3094, 0.7505, 0.0487], ["O", 0.8021, 0.0849, 0.3322], ["O", 0.2464, 0.9156, 0.3992], ["O", 0.7179, 0.4187, 0.2359], ["Mg", 0.1, 0.8523, 0.4317], ["O", 0.398, 0.9146, 0.0243], ["O", 0.9005, 0.3653, 0.0121], ["Mg", 0.8666, 0.4757, 0.5448], ["Mg", 0.6049, 0.6571, 0.0116], ["Mg", 0.1365, 0.1052, 0.8099], ["O", 0.6835, 0.8694, 0.3505], ["O", 0.9266, 0.6292, 0.6115], ["Mg", 0.4932, 0.851, 0.9051], ["Mg", 0.4861, 0.8167, 0.6543], ["O", 0.6259, 0.6333, 0.4424], ["O", 0.5814, 0.1809, 0.3813], ["Mg", 0.1798, 0.4709, 0.5233]]}, "structure_after_r2scan": {"lattice_angstrom": [[11.658, 0.004, -0.192], [0.004, 11.838, 0.055], [-0.192, 0.055, 11.715]], "sites_fractional": [["Mg", 0.4578, 0.605, 0.1867], ["O", 0.0346, 0.5095, 0.1363], ["Mg", 0.665, 0.0136, 0.983], ["Mg", 0.9625, 0.9823, 0.567], ["O", 0.1626, 0.8499, 0.1011], ["Mg", 0.24, 0.4133, 0.7396], ["Mg", 0.0134, 0.3442, 0.1283], ["O", 0.9804, 0.5119, 0.842], ["O", 0.0705, 0.8627, 0.6136], ["O", 0.7533, 0.0196, 0.7943], ["O", 0.5352, 0.3608, 0.5233], ["Mg", 0.0572, 0.8233, 0.9423], ["Mg", 0.6999, 0.4454, 0.0675], ["Mg", 0.5028, 0.2798, 0.924], ["N", 0.0678, 0.717, 0.3425], ["O", 0.1991, 0.5681, 0.6791], ["Mg", 0.1962, 0.0466, 0.4814], ["Mg", 0.6808, 0.4622, 0.8415], ["Mg", 0.0001, 0.3419, 0.8711], ["O", 0.9592, 0.7256, 0.0338], ["Mg", 0.2724, 0.9246, 0.2226], ["Mg", 0.374, 0.0625, 0.7761], ["Mg", 0.8117, 0.146, 0.7019], ["O", 0.444, 0.187, 0.691], ["O", 0.0219, 0.9909, 0.4151], ["Mg", 0.8132, 0.7441, 0.9596], ["Mg", 0.2599, 0.7101, 0.3354], ["Mg", 0.6201, 0.028, 0.3058], ["Mg", 0.969, 0.1462, 0.396], ["Mg", 0.7961, 0.2495, 0.9588], ["Mg", 0.8171, 0.0403, 0.1736], ["Mg", 0.9361, 0.7805, 0.6609], ["Mg", 0.6111, 0.3468, 0.3607], ["N", 0.3921, 0.7614, 0.2319], ["Mg", 0.9293, 0.5453, 0.0033], ["O", 0.1544, 0.3249, 0.037], ["O", 0.6683, 0.1769, 0.6201], ["O", 0.4502, 0.0018, 0.2781], ["O", 0.3204, 0.5028, 0.1582], ["N", 0.1344, 0.278, 0.7709], ["Mg", 0.5887, 0.0917, 0.7546], ["O", 0.5098, 0.8482, 0.4931], ["O", 0.3291, 0.7701, 0.6778], ["O", 0.2922, 0.3713, 0.5863], ["O", 0.6484, 0.7641, 0.6679], ["O", 0.6457, 0.973, 0.1472], ["O", 0.5394, 0.1112, 0.9182], ["O", 0.1469, 0.4531, 0.3601], ["Mg", 0.8573, 0.9233, 0.367], ["Mg", 0.333, 0.6316, 0.5971], ["O", 0.2276, 0.0452, 0.6714], ["O", 0.6579, 0.3355, 0.9407], ["Mg", 0.7044, 0.5719, 0.3045], ["Mg", 0.4039, 0.157, 0.3195], ["Mg", 0.5067, 0.1932, 0.5365], ["O", 0.2798, 0.1079, 0.9046], ["Mg", 0.4847, 0.5179, 0.4651], ["Mg", 0.7455, 0.1711, 0.4669], ["Mg", 0.0387, 0.5328, 0.6935], ["O", 0.411, 0.2527, 0.0688], ["O", 0.0511, 0.997, 0.9027], ["Mg", 0.209, 0.8816, 0.7071], ["O", 0.5323, 0.5069, 0.0621], ["Mg", 0.0381, 0.2648, 0.6182], ["N", 0.7404, 0.4831, 0.6833], ["O", 0.6658, 0.8389, 0.9485], ["Mg", 0.4438, 0.3914, 0.6699], ["Mg", 0.9305, 0.6825, 0.4486], ["O", 0.868, 0.7762, 0.8057], ["O", 0.8726, 0.5445, 0.3722], ["O", 0.2957, 0.2818, 0.2884], ["Mg", 0.8414, 0.5983, 0.7802], ["Mg", 0.4477, 0.3918, 0.1493], ["O", 0.8081, 0.098, 0.0244], ["Mg", 0.1833, 0.4991, 0.063], ["Mg", 0.4031, 0.9521, 0.4308], ["N", 0.7518, 0.5824, 0.949], ["O", 0.8932, 0.212, 0.8277], ["O", 0.1234, 0.1954, 0.4891], ["O", 0.3218, 0.5864, 0.4374], ["O", 0.204, 0.8248, 0.8666], ["O", 0.8786, 0.8871, 0.2057], ["Mg", 0.6824, 0.8129, 0.511], ["Mg", 0.1439, 0.2939, 0.359], ["O", 0.2437, 0.6035, 0.953], ["Mg", 0.2805, 0.2077, 0.6076], ["O", 0.9855, 0.2742, 0.2825], ["Mg", 0.682, 0.3481, 0.6017], ["Mg", 0.717, 0.8582, 0.7841], ["N", 0.3859, 0.3913, 0.8424], ["Mg", 0.2051, 0.9841, 0.0005], ["Mg", 0.6316, 0.6064, 0.6223], ["Mg", 0.0194, 0.7922, 0.1791], ["Mg", 0.26, 0.2791, 0.9096], ["Mg", 0.4008, 0.5327, 0.9446], ["O", 0.4971, 0.9445, 0.7607], ["O", 0.4895, 0.4581, 0.3063], ["Mg", 0.8985, 0.0556, 0.8972], ["Mg", 0.4062, 0.0884, 0.0278], ["O", 0.9057, 0.1379, 0.5684], ["Mg", 0.5366, 0.7576, 0.3528], ["Mg", 0.2545, 0.6794, 0.8074], ["Mg", 0.3079, 0.4534, 0.3165], ["Mg", 0.0372, 0.5559, 0.292], ["O", 0.0191, 0.4209, 0.5728], ["O", 0.452, 0.698, 0.9422], ["Mg", 0.4878, 0.8901, 0.159], ["Mg", 0.8551, 0.3788, 0.321], ["Mg", 0.7224, 0.8265, 0.1946], ["O", 0.4754, 0.5571, 0.6313], ["Mg", 0.2555, 0.2315, 0.1361], ["O", 0.8553, 0.8466, 0.5201], ["O", 0.773, 0.3369, 0.4602], ["O", 0.3608, 0.1101, 0.4764], ["O", 0.2587, 0.0708, 0.1405], ["O", 0.6339, 0.6864, 0.1907], ["Mg", 0.2994, 0.758, 0.0283], ["O", 0.8048, 0.0846, 0.3375], ["O", 0.2469, 0.9049, 0.3969], ["O", 0.714, 0.4155, 0.2348], ["Mg", 0.1012, 0.8469, 0.4426], ["O", 0.3967, 0.9195, 0.0209], ["O", 0.8934, 0.3665, 0.0163], ["Mg", 0.861, 0.478, 0.5437], ["Mg", 0.6052, 0.6563, 0.0111], ["Mg", 0.1368, 0.1091, 0.8053], ["O", 0.684, 0.8691, 0.3515], ["O", 0.9257, 0.6289, 0.6106], ["Mg", 0.4897, 0.852, 0.9025], ["Mg", 0.4851, 0.8215, 0.6524], ["O", 0.6253, 0.6327, 0.444], ["O", 0.5804, 0.1781, 0.3783], ["Mg", 0.177, 0.4756, 0.5188]]}, "run_times": ["r²SCAN and HSE06 on the channel's crystal in our DFT code (4 atoms): 11 s on 16 vCPUs (Intel Xeon).", "melt, quench and vibrations of the glass with PET-MAD, 6 runs (133 atoms): 2,557 to 3,021 s each on 4 vCPUs (AMD EPYC).", "r²SCAN relaxation of the glass in our DFT code, 6 runs (133 atoms): 213 to 528 s each on 16 vCPUs (AMD EPYC).", "levels of the glass in our DFT code, once with HSE06 and twice with dielectric-dependent PBE0, 6 runs (133 atoms): 305 to 602 s each on 16 vCPUs (AMD EPYC).", "melt and quench of the insulator on the channel with PET-MAD, 10 runs (319 atoms): 1,424 to 2,404 s each on 16 vCPUs (AMD EPYC).", "r²SCAN relaxation of the stack in our DFT code, 10 runs (409 atoms): 269 to 676 s each on 16 vCPUs (AMD EPYC, Intel Xeon)."]}